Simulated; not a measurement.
{"formula": "Hf2Ni4ZnIn", "space_group": "P-3m1", "property": "orbital make-up of the electronic states", "method": {"name": "r²SCAN, with Löwdin's projections of the states", "program": "our DFT code", "known_error": "In our tests on 61 crystals, our DFT code and VASP agreed within 0.05 eV on a centre and 1 point on a share nine times in ten, but another choice of orbitals often changes a share by 10 to 60% of itself, and typically moves a centre by 0.1 eV, or by 0.3 for an early metal's d and 0.7 for a metal's p."}, "notes": ["Our DFT code projects the states on free atoms' orbitals, made orthogonal by Löwdin's method, and our own script averages over energy, so counts and shares are approximate.", "A shell's centre is the mean energy of the middle 80% of its filled states, over all its element's atoms, and its marks are the means around their 10% and 90% points. Its count includes its share of the bonds, so a formally empty shell has one too.", "In our tests against measurement (in arXiv:1505.05245 and arXiv:2007.11150), r²SCAN put the d states of Zn and Cd 1.6 to 3.2 eV too high.", "Energies are from the Fermi level, and states are counted down to −12 eV, or −17 for Hf 5d, Zn 3d, In 5s and In 5p. A shell may have gaps between its marks, so its centre is a mean and needn't be a level. Weight in a distant band can pull a mark far out, and the centre too.", "Densities of states are of both spins, and are converged to about 5%, except beside narrow peaks and in dips. Those at the Fermi level are averaged over about 0.1 eV, so beside a steep edge they take in its tail.", "The rest of the states lies in shells that aren't named, such as most elements' outer s, or in no orbital, as between the atoms. Most metals' empty p shells aren't projected on, so their neighbours' counts and shares take in part of that weight.", "These states are calculated without spin–orbit coupling, which would split Hf 5d and In 5p."], "values": {"filled_shells": {"Hf 5d": {"electrons_per_atom": 3.1, "centre_eV": -2.52, "lower_mark_eV": -5.5, "upper_mark_eV": -0.5}, "Ni 3d": {"electrons_per_atom": 8.9, "centre_eV": -2.0, "lower_mark_eV": -3.2, "upper_mark_eV": -1.0}, "Zn 3d": {"electrons_per_atom": 9.9, "centre_eV": -7.19, "lower_mark_eV": -7.3, "upper_mark_eV": -6.9}, "In 5s": {"electrons_per_atom": 1.2, "centre_eV": -6.69, "lower_mark_eV": -8.7, "upper_mark_eV": -2.6}, "In 5p": {"electrons_per_atom": 2.6, "centre_eV": -3.24, "lower_mark_eV": -6.2, "upper_mark_eV": -0.4}}, "states_at_the_fermi_level_per_eV_per_atom": 0.69, "mean_states_per_eV_per_atom_in_ranges_from_the_fermi_level": {"−1.5 to 0 eV": 1.21, "−0.3 to 0 eV": 0.68, "0 to 0.3 eV": 0.61, "0 to 1.5 eV": 0.48}, "shares_at_the_fermi_level_percent": {"Ni 3d": 33, "Hf 5d": 31, "In 5p": 12, "In 5s": 1, "the rest": 22}, "states_at_the_fermi_level_per_eV_per_atom_of_its_element": {"Hf 5d": 0.86, "Ni 3d": 0.46, "Zn 3d": 0.016, "In 5s": 0.036, "In 5p": 0.67}}, "structure": {"cell": {"a": 4.162, "c": 7.939}, "sites": [["Hf", "2d", "1/3", "2/3", 0.2421], ["Ni", "2d", "1/3", "2/3", 0.597], ["Ni", "2d", "1/3", "2/3", 0.9154], ["Zn", "1a", 0, 0, 0], ["In", "1b", 0, 0, 0.5]], "relaxed_in": "r²SCAN", "starting_structure": "a calculated one from the Open Quantum Materials Database"}, "ground_state": {"method": "r²SCAN", "program": "our DFT code", "energy_above_hull_meV_per_atom": 44, "magnetic_order": "none"}, "notes_on_the_results": {"notes": ["Within 1.5 eV of the Fermi level the density of states, per eV and atom and averaged over about 0.1 eV, is highest (2.74) at −1.10 eV. It stays above half of that from −1.58 to −0.93 eV, which reaches beyond those 1.5 eV. Within 1.5 eV of the Fermi level it is lowest (0.35) at the upper end of that range."]}, "run_times": {"this_property": ["Our DFT code, r²SCAN single point with density of states (8 atoms, 500 k-points, 2,916-point k-mesh for the density of states): 23 s on 16 vCPUs (AMD EPYC)."]}}